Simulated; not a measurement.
{"formula": "Y4Fe7Ge6", "space_group": "Im-3m", "property": "Bader charges", "method": {"name": "r²SCAN, with Bader's analysis of the density", "program": "our DFT code", "known_error": "In our tests on over 100 crystals, our DFT code's and VASP's mean charges of an element differed by 0.01 e in the median, and by about 0.3 e at most, in perchlorates, where our DFT code's match a calculation with all the electrons."}, "notes": ["Sites are numbered by element in the order of the structure's list, and are given only where an element's atoms differ by 0.05 e or more.", "A Bader charge is not an oxidation state: in a salt it's usually smaller, and in an alloy it also counts how the atoms share the space.", "Our own script averages the atoms' charges, and gives any maximum of the density on a bond between two like atoms of a non-metal or metalloid to those atoms.", "Electrons between the atoms, as in an electride, count as an atom's unless the density has a maximum there.", "The remaining notes are on the crystal's structure and ground state.", "r²SCAN puts the magnetic metals Cr, Fe and Co too low in energy beside many of their compounds, so one that has been made can seem unstable, most of all where that element is among its competing phases.", "r²SCAN can give a metal moments that are too large, or that the real one lacks, and can choose the wrong order."], "structure": {"cell": {"a": 8.338}, "sites": [["Y", "8c", 0.25, 0.25, 0.25], ["Fe", "2a", 0, 0, 0], ["Fe", "12d", 0.25, 0, 0.5], ["Ge", "12e", 0.3281, 0, 0]], "relaxed_in": "r²SCAN", "starting_structure": "a guess, made by putting other elements into a known structure and scaling its cell"}, "values": {"mean_charges_e": {"Y": 1.62, "Fe": -0.09, "Ge": -0.98}, "charges_of_unlike_sites_e": {"Fe1": 0.28, "Fe2": -0.15}, "mean_basin_volumes_Å3": {"Y": 14.6, "Fe": 14.9, "Ge": 21.2}}, "ground_state": {"method": "r²SCAN", "program": "our DFT code", "energy_above_hull_meV_per_atom": 205, "magnetic_order": "antiferromagnetic"}, "run_times": {"this_property": ["Our DFT code, r²SCAN single point with Bader charges (34 atoms, 256 k-points, spin-polarised): 81 s on 16 vCPUs (Intel Xeon)."]}}